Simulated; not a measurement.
{"material": "amorphous La₅₃Zr₄₀Ta₇ oxide", "nominal_atomic_percent": {"La": 19.13, "O": 63.9, "Ta": 2.53, "Zr": 14.44}, "how_its_cells_were_made": "The learned potential PET-MAD-S 1.6 cooled 6 melts of about 102 atoms (starting temperature 4000 to 4400 K) at 88 to 280 K/ps, with its pressure corrected to DFT's, to 45% of their starting temperature, and then to 300 K in a few ps. VASP, in r²SCAN+rVV10 without spin, then relaxed each glass's atoms and volume at 0 K. Springs kept the hot anions from pairing. So fast a quench leaves more disorder than a real glass has, and the composition may really crystallise or unmix.", "cell": "Number 5 of 6. One cell's values scatter about the glass's.", "atoms_in_the_cell": {"La": 19, "O": 66, "Ta": 3, "Zr": 15}, "structure": {"method": "A learned potential's quench, last relaxed in r²SCAN+rVV10 by our DFT code.", "cubic_cell_side_angstrom": 11.498, "positions_angstrom": {"La": [[1.97, 9.97, 1.63], [2.38, 0.32, 7.07], [4.49, 7.71, 11.03], [7.88, 4.36, 7.24], [5.24, 3.33, 5.01], [1.78, 8.78, 5.23], [10.04, 4.86, 0.97], [8.12, 7.51, 9.17], [10.4, 10.39, 8.5], [4.33, 6.73, 3.56], [7.01, 0.46, 6.89], [0.77, 1.71, 10.55], [7.65, 7.65, 1.22], [7.33, 7.86, 5.4], [10.23, 10.77, 4.81], [1.89, 7.52, 8.97], [6.35, 10.4, 2.8], [0.43, 3.07, 3.58], [3.88, 2.23, 1.07]], "O": [[2.86, 9.38, 7.3], [10.31, 1.8, 4.99], [3.16, 5.12, 7.92], [0.29, 5.89, 10.48], [10.5, 3.43, 10.62], [4.35, 7.3, 8.55], [4.28, 0.04, 2.61], [9.27, 8.24, 7.04], [8.88, 5.76, 5.42], [5.95, 9.25, 0.57], [7.58, 0.68, 9.4], [2.25, 11.06, 4.83], [0.08, 10.18, 0.2], [9.84, 0.63, 2.63], [3.55, 6.12, 1.47], [9.33, 6.82, 11.19], [3.09, 1.66, 9.26], [8.77, 9.59, 10.36], [9.72, 8.9, 1.37], [10.02, 0.8, 10.92], [9.55, 5.83, 8.3], [1.2, 4.89, 4.65], [5.34, 0.46, 11.09], [6.21, 9.2, 9.32], [11.27, 8.42, 9.36], [3.65, 2.76, 3.35], [2.63, 0.43, 0.01], [7.62, 0.15, 4.38], [7.6, 2.52, 5.76], [0.34, 0.86, 8.36], [4.69, 7.65, 5.98], [11.02, 4.16, 6.82], [6.34, 9.79, 6.44], [11.31, 7.48, 4.92], [7.0, 5.35, 1.67], [6.49, 6.5, 10.79], [1.78, 7.92, 11.49], [4.25, 1.21, 5.52], [5.51, 4.19, 7.26], [2.28, 3.43, 11.38], [3.0, 5.78, 10.4], [7.77, 11.08, 1.02], [0.64, 4.32, 1.65], [6.33, 5.52, 4.66], [0.77, 6.3, 7.33], [3.72, 5.23, 5.53], [9.57, 2.81, 8.35], [3.03, 8.6, 3.24], [1.73, 1.15, 2.67], [4.66, 11.28, 8.2], [9.37, 0.29, 6.95], [0.26, 9.58, 3.25], [0.27, 10.24, 6.5], [4.91, 3.6, 10.88], [8.03, 3.11, 0.39], [6.91, 3.06, 3.29], [8.97, 8.98, 3.99], [7.56, 4.01, 9.56], [0.07, 6.91, 1.57], [9.09, 6.44, 2.74], [1.26, 3.61, 8.81], [9.51, 3.67, 3.14], [6.67, 6.55, 7.42], [1.37, 2.4, 6.08], [3.45, 9.7, 10.04], [6.24, 8.14, 3.24]], "Ta": [[4.76, 5.99, 7.08], [3.9, 0.03, 10.03], [3.21, 0.88, 3.88]], "Zr": [[11.05, 8.09, 11.35], [8.69, 2.27, 10.18], [10.83, 2.05, 6.93], [7.01, 10.57, 10.64], [10.36, 6.62, 6.48], [6.64, 4.5, 11.26], [11.02, 4.63, 9.05], [3.22, 3.93, 9.62], [7.88, 4.96, 3.5], [10.52, 7.91, 3.11], [1.64, 4.5, 6.46], [4.85, 9.18, 7.69], [1.77, 5.76, 0.63], [9.8, 11.0, 0.99], [8.49, 1.92, 3.87]]}}, "density": {"method": "The volume that VASP's r²SCAN+rVV10 gave after the learned potential's quench.", "known_error": "It was 4% from the measured density (root mean square) in 45 oxide glasses and dense films.", "g_per_cm3": 6.12}, "thermal_conductivity": {"method": "Calculated by the harmonic theory of Allen and Feldman, in r²SCAN+rVV10 without spin, by our plane-wave PAW DFT code. That relaxed the cell's atoms again at its volume, to 0.003 eV/Å, and found its force constants by perturbation theory, at 500 eV and Γ. They were interpolated to 4×4×4 wavevectors, with the long-ranged forces of the Born charges. A mode's diffusivity sums its couplings to the others by the heat flux, and we gave that sum's delta function a Gaussian's standard deviation of 0.94 meV, which is four spacings of the lower half of the modes. The modes have Bose–Einstein statistics, and the structure is frozen at every temperature. Anharmonicity, the long free paths of sound waves, any electrons' heat and a film's interfaces are left out.", "known_error": "It usually reads low, and it failed its check on films. For about 55 bulk oxide glasses at room temperature, it gave a median 0.8 of the measured value, and 0.65 to 1.1 for eight in ten. About a quarter of those were measured as diffusivities, which we multiplied by our own heat capacities. For 19 oxide and nitride films the median was 0.8 too, but that range was 0.5 to 1.6, and it predicted the changes between one laboratory's films no better than assuming none. In–Zn and In–Ga–Zn oxides read 0.45 to 0.75, and no oxide of Hf or Zr could be checked. Other temperatures are nearly unchecked, and the cold values can be much lower still, as Si₃N₄'s was at 100 K.", "cautions": ["Some of these results are doubtful; see the notes after them."], "at_300_k_w_per_m_k": 0.776, "along_x_y_and_z_at_300_k_w_per_m_k": [0.755, 0.777, 0.797], "by_temperature_w_per_m_k": {"100 K": 0.416, "150 K": 0.561, "200 K": 0.662, "250 K": 0.73, "300 K": 0.776, "400 K": 0.832, "500 K": 0.862, "600 K": 0.879}, "notes_on_the_results": {"cautions": ["In this cell, some interpolated modes away from Γ are imaginary, and are left out."]}}, "dielectric_response": {"method": "Perturbation theory in r²SCAN+rVV10 by our DFT code, on a shifted 2×2×2 mesh, with the ions' part from the harmonic modes at Γ. One soft mode can dominate that part in a cell.", "known_error": "These weren't themselves checked against measurements. In 356 oxide cells both constants were a median 2% above those of a method in VASP, whose static constant erred by about 25% against measured oxides. That one was 1.6 to 1.8 times too high for five of nine films with much La or Zr, and only 0.4 to 0.6 of the four highest measured constants, those of Nb₂O₅, SrTa₂O₆, LaLuO₃ and a bismuth borate.", "electronic_dielectric_constant": 4.37, "static_dielectric_constant": 25.1, "mean_born_charges_e": {"La": 4.19, "O": -2.57, "Ta": 5.2, "Zr": 4.95}}, "notes_on_the_results": {"remarks": ["1 of the 6 melts showed Bragg peaks at first, and ended amorphous only when cooled again, faster."]}, "run_times": ["r²SCAN+rVV10 relaxation, perturbation theory with a field and Allen–Feldman sums in our DFT code (103 atoms): 709 s on 16 vCPUs (AMD EPYC)."]}